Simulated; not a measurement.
{"formula": "C8H9N3O", "space_group": "P-1", "property": "spin–orbit splittings at the band edges", "method": {"name": "r²SCAN with spin–orbit coupling", "program": "dft", "known_error": "In our tests on 11 semiconductors with no atom heavier than tellurium, r²SCAN's split-off energies were typically 5% under the measured ones (in Carrier and Wei, arXiv:cond-mat/0403409), while its gaps are usually too narrow, and its spin splittings have had only one test against measurement (Sakano et al., arXiv:1205.3005)."}, "notes": ["The bands, and so the gap, were made self-consistent with spin–orbit coupling, with no atom moved.", "The crystal has an inversion, which with time reversal keeps every level twofold, so no band's spins are split.", "Coordinates of k are in the reciprocal axes of the conventional cell.", "The remaining notes are on the crystal's structure and ground state.", "In a crystal of molecules, the gap in r²SCAN+rVV10 was typically 35 to 45% narrower than by G₀W₀ in our tests."], "values": {"r²SCAN_gap_without_the_coupling_eV": 2.24, "r²SCAN_gap_with_the_coupling_eV": 2.24, "valence_top_at": "Γ", "conduction_bottom_at": "zone-boundary point k = (0.5, 0.5, 0.5)", "valence_spin_splitting_meV": 0, "valence_spin_splitting_coefficient_α_eV_Å": 0, "conduction_spin_splitting_meV": 0, "conduction_spin_splitting_coefficient_α_eV_Å": 0}, "structure": {"cell": {"a": 6.552, "b": 7.086, "c": 8.64, "alpha": 76.69, "beta": 75.59, "gamma": 81.94}, "sites": [["C", "2i", 0.2009, 0.0562, 0.3087], ["C", "2i", 0.1999, 0.6487, 0.3577], ["C", "2i", 0.2208, 0.9721, 0.1797], ["C", "2i", 0.2431, 0.0851, 0.0169], ["C", "2i", 0.2457, 0.6798, 0.0653], ["C", "2i", 0.2699, 0.9965, 0.8895], ["C", "2i", 0.2957, 0.1128, 0.7295], ["C", "2i", 0.3021, 0.6977, 0.7747], ["H", "2i", 0.1951, 0.4992, 0.3499], ["H", "2i", 0.1879, 0.9752, 0.4322], ["H", "2i", 0.0531, 0.6977, 0.4356], ["H", "2i", 0.155, 0.6392, 0.7781], ["H", "2i", 0.2036, 0.2123, 0.2854], ["H", "2i", 0.2408, 0.2417, 0.9982], ["H", "2i", 0.4269, 0.5797, 0.7833], ["H", "2i", 0.3333, 0.659, 0.4089], ["H", "2i", 0.3494, 0.8014, 0.6609], ["O", "2i", 0.2409, 0.5035, 0.0835], ["N", "2i", 0.2238, 0.77, 0.1946], ["N", "2i", 0.2749, 0.7959, 0.9105], ["N", "2i", 0.3162, 0.2165, 0.6028]], "relaxed_in": "r²SCAN+rVV10", "starting_structure": "a measured one from the Crystallography Open Database"}, "ground_state": {"method": "r²SCAN+rVV10", "program": "dft", "energy_above_hull_meV_per_atom": 243, "magnetic_order": "none"}, "notes_on_the_results": {"notes": ["Without the coupling, neither edge is a threefold level that lies clear of the other bands, so no split-off energy is given.", "The remaining notes are on the crystal's structure and ground state.", "Its volume ends 6% smaller than in the measured structure from which it began. The calculation leaves out thermal and zero-point expansion."]}, "run_times": {"this_property": ["r²SCAN single point, 2 runs (42 atoms): 6 s (32 k-points) and 14 s (120 k-points) on 16 vCPUs (AMD EPYC).", "r²SCAN single point with band energies, 3 runs (42 atoms, 32 k-points): from 8 s (bands at 30 k-points) to 17 s (bands at 131 k-points) on 16 vCPUs (AMD EPYC), summing to 35 s.", "r²SCAN+SOC single point with band energies (42 atoms, 32 k-points, with a search for the band edges over many further k-points): 18 s on 16 vCPUs (AMD EPYC).", "Together these used 19 vCPU-minutes."]}}